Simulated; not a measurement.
{"formula": "BaSr3Bi2O", "space_group": "I4mm", "property": "electronic permittivity and Born charges", "method": {"name": "HSE06 perturbation theory, with the ions held, on the structure from r²SCAN+rVV10", "program": "dft", "known_error": "In our tests of HSE06 on 19 crystals without moments, the electronic permittivity was typically 2% from the measured one, and at worst 35% too low."}, "notes": ["Those differ slightly, which adds to the error of any difference between the runs, and can by itself fail a check.", "The indices and the reflectance, at normal incidence, hold well below the gap and above the vibrations, and the polarisability is by Clausius and Mossotti's relation. A single permittivity is a mean over directions, and the single index and the reflectance follow from the mean electronic permittivity. The principal indices are listed lowest first, and the birefringence is their spread.", "Tensors have x along a and y in the plane of a and b, and a Born tensor is that of the atom at its site's listed position, with a row for each direction of the field. An element's sites are numbered in the structure's order.", "The structure's stability wasn't tested in HSE06.", "The remaining notes are on the crystal's structure and ground state.", "The ground state's two gaps alone don't show whether spin–orbit coupling has inverted the bands.", "Without spin–orbit coupling, the gap in r²SCAN+rVV10 of a compound of Pb, Bi or Po can be far wider than the real one, as it is in PbTe and Bi₂Te₃.", "With spin–orbit coupling a gap in r²SCAN+rVV10 is usually too narrow, unless the bands are inverted, so it needn't be nearer the real one than the gap without."], "caution": "Some of these results are doubtful; see the notes after them.", "structure": {"cell": {"a": 5.041, "c": 17.966}, "sites": [["Ba", "2a", 0, 0, 0], ["Sr", "2a", 0, 0, 0.3346], ["Sr", "4b", 0, 0.5, 0.1768], ["Bi", "2a", 0, 0, 0.5391], ["Bi", "2a", 0, 0, 0.8094], ["O", "2a", 0, 0, 0.1913]], "relaxed_in": "r²SCAN+rVV10", "starting_structure": "a calculated one, made by putting other elements into a structure from the Materials Project or the Crystallography Open Database and relaxing it with the learned potential PET-OMat"}, "values": {"electronic_permittivity": 8.09, "refractive_index": 2.84, "principal_refractive_indices": [2.768, 2.882, 2.882], "birefringence": 0.113, "reflectance_below_the_gap": 0.23, "electronic_polarisability_Å3_per_formula_unit": 38.3, "electronic_permittivity_tensor": [[8.3, 0, 0], [0, 8.3, 0], [0, 0, 7.66]], "born_charges_e": [{"site": "Ba", "mean": 2.34, "tensor": [[2.49, 0, 0], [0, 2.49, 0], [0, 0, 2.04]]}, {"site": "Sr1", "mean": 2.44, "tensor": [[2.52, 0, 0], [0, 2.52, 0], [0, 0, 2.29]]}, {"site": "Sr2", "mean": 2.3, "tensor": [[2.65, 0, 0], [0, 1.96, 0], [0, 0, 2.29]]}, {"site": "Bi1", "mean": -3.12, "tensor": [[-3.25, 0, 0], [0, -3.25, 0], [0, 0, -2.86]]}, {"site": "Bi2", "mean": -3.04, "tensor": [[-3.01, 0, 0], [0, -3.01, 0], [0, 0, -3.1]]}, {"site": "O", "mean": -3.22, "tensor": [[-3.36, 0, 0], [0, -3.36, 0], [0, 0, -2.95]]}]}, "ground_state": {"method": "r²SCAN+rVV10", "program": "dft", "energy_above_hull_meV_per_atom": 0, "magnetic_order": "none"}, "notes_on_the_results": {"notes": ["The field's first k-mesh was too coarse, so HSE06's response is from a finer one.", "Where the gap without exact exchange is narrow or closed, as it is here, HSE06's electronic permittivity can be far off.", "Spin–orbit coupling more than halves the gap in r²SCAN+rVV10, so these values, which leave it out, may be far off."]}, "run_times": {"this_property": ["HSE06 single point (7 atoms, 36 k-points): 12 s on 16 vCPUs (AMD EPYC).", "HSE06 DFPT permittivity and Born charges with their ground state (7 atoms, 36 k-points): 6.5 min on 16 vCPUs (AMD EPYC).", "r²SCAN DFPT permittivity and Born charges with their ground state (7 atoms, 36 k-points): 52 s on 4 vCPUs (AMD EPYC).", "r²SCAN DFPT permittivity and Born charges with their ground state (7 atoms, 100 k-points, 1,600-point k-mesh for the density and further k-points of its own for the field's response): 66 s on 16 vCPUs (Intel Xeon 6975P-C).", "HSE06 DFPT permittivity and Born charges with their ground state (7 atoms, 147 k-points, further k-points of its own for the field's response): 11 min on 32 vCPUs (Intel Xeon).", "Together these used 8.2 vCPU-hours."]}}